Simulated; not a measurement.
{"pair": "Br–Ta", "atomic_numbers": [35, 73], "series": ["Short-range repulsion between Br and another atom", "Short-range repulsion between Ta and another atom"], "about": "The energy of two neutral atoms as they're pushed together, over that of the separate atoms in the same method. It sets how an ion scatters and slows in plasma etching, sputtering and implantation. Each value is that of the lowest electronic state found with the nuclei at rest. A real collision can be too fast to stay in that state, and can eject electrons, and in a solid the neighbours change the last few eV.", "method": "All-electron calculations in PySCF, spin-unrestricted, with scalar relativity (spin-free X2C), Gaussian nuclei, density fitting and no spin–orbit coupling. The basis is Dyall's uncontracted all-electron triple-zeta one, to which we added even-tempered diffuse functions, and d and f functions in its gaps. It has no counterpoise correction. Of the functionals, r²SCAN is the main one, and only ωB97M-V has a term for dispersion.", "search": "At each distance r²SCAN searched the spins and the numbers of filled σ, π, δ and φ orbitals, in the like double-zeta basis, with real orbitals and the symmetry C2v. It moved one electron at a time, tried the neighbouring distances' configurations and orbitals, and tried opposite spins on the two atoms. The other methods ranked up to twelve of its configurations within 2 eV of its lowest, in that basis. Its own lowest few and each of theirs were then run in the triple-zeta basis, where each method gives its lowest. They all start from r²SCAN's orbitals, so they can miss a state that it puts higher or lacks, as where Hartree–Fock would part the two spins further, or slide into another of the same symmetry. No solution's stability was tested, so one may be a saddle point, and too high. For each free atom, up to eight within 2 eV were run in every method. A d-block atom was also run from every high-spin filling of its s and d orbitals, and of their hybrids. Under about 100 eV, Hartree–Fock then made a like search of its own for the pair, and gives the lower of its two results. MP2 and CCSD(T) weren't run on that search's states.", "correlated_methods": "CCSD(T) is unrestricted MP2 in the triple-zeta basis, plus the difference between CCSD(T) and MP2 in the double-zeta one, without its highest empty orbitals. For the pair it's the lowest over the configurations that are lowest in r²SCAN, ωB97M-V or MP2. A run with an amplitude over 0.6 has broken down, and isn't counted, for the pair or for an atom. CCSD(T) also needs the same Hartree–Fock determinant in both bases. So under 100 eV it isn't given where a jump in the difference between their MP2 correlation energies suggests otherwise, as at about 0.2% of points. MP2 and CCSD(T) correlate the outer 32 of the 108 electrons, and are given only at distances where a gap still lies between those and the rest. In MP2 tests of four heavy pairs that freeze shallow shells, that raised the repulsion by up to 4% at 20 to 110 eV, and by up to 16% at a few eV.", "formulas": "ZBL, Kr–C and Molière aren't calculations of this pair. They're the general screened Coulomb formulas that simulators of sputtering and implantation use, with the last two on Firsov's screening length, as in SDTrimSP's manual (Mutzke et al., report IPP 2019-02).", "numerical_checks": "A sample of 89 pairs was searched again, about twice as widely. Atoms with open d shells are the hardest to search, and there is one such atom in 39 of those pairs, and two in 14. Of the sample's 1845 distances, the second search was over 0.05 eV lower at 5 (at worst by 0.08 eV, for Mg–La at 2.2 Å, or 4% of its energy of 2.11 eV), and the first at 4 (at worst by 0.12 eV, for Br–Zr at 2 Å, or 7.1% of its energy of -1.67 eV). At 24 test geometries of 12 pairs, a much finer grid, exact integrals on the same density, and dropping fewer nearly dependent functions each moved r²SCAN's repulsion by at most 0.004 eV, and at most 0.7%.", "lab_check": "This sort of pair hasn't been checked against measurements, which we have only for pairs of noble gases. Pairs of noble gases missed our check against 26 curves of 14 pairs, which were fitted to the scattering of fast beams between 1954 and 1974, and mostly come from one review (Leonas, Sov. Phys. Usp. 15, 266 (1973)). At the middles of those curves, from 0.4 to 78 eV, r²SCAN's closest approach is off by a mean 5.4% (the mark was 5%, the signed mean is +3.7% and the worst 13%), CCSD(T)'s by 5.4% and the ZBL formula's by 9.7%. In its changes between pairs, of a mean 0.61 Å, r²SCAN is off by 21% (the mark was a third), with the right sign in 219 of the 222 over 0.1 Å.", "doubts": ["All the methods lack spin–orbit coupling, which is strong in Ta. In rough tests of six pairs with W, Pt, Pb or Bi (smeared r²SCAN without spin, in the double-zeta basis), it raised the repulsion by 8 to 48% at 2 to 5 eV, and moved it by up to 5% near 35 eV, and by at most 0.6% over 200 eV. So the last few eV are probably too low, and the free atom's spin needn't be the real one's.", "Some of these results are doubtful; see the notes after them."], "free_atoms_in_r²SCAN": {"Br": {"spin": 1, "highest_filled_level_eV": -7.75}, "Ta": {"spin": 3, "highest_filled_level_eV": -4.72}}, "energies_eV": [{"distance_Å": 0.35, "r²SCAN": 8737.5, "LDA": 8718.7, "PBE0": 8732.0, "ωB97M-V": 8737.0, "Hartree–Fock": 8737.6, "ZBL": 9694.7, "Kr–C": 8816.5, "Molière": 10010.9}, {"distance_Å": 0.4, "r²SCAN": 5954.2, "LDA": 5939.1, "PBE0": 5950.7, "ωB97M-V": 5954.9, "Hartree–Fock": 5955.8, "ZBL": 6680.0, "Kr–C": 6024.2, "Molière": 7154.7}, {"distance_Å": 0.45, "r²SCAN": 4195.1, "LDA": 4182.8, "PBE0": 4192.8, "ωB97M-V": 4196.6, "Hartree–Fock": 4198.6, "ZBL": 4732.9, "Kr–C": 4227.4, "Molière": 5222.1}, {"distance_Å": 0.5, "r²SCAN": 3014.3, "LDA": 3003.5, "PBE0": 3012.8, "ωB97M-V": 3016.0, "Hartree–Fock": 3020.0, "ZBL": 3430.0, "Kr–C": 3032.6, "Molière": 3871.0}, {"distance_Å": 0.6, "r²SCAN": 1577.9, "LDA": 1570.3, "PBE0": 1577.1, "ωB97M-V": 1579.3, "Hartree–Fock": 1581.5, "MP2": 1579.8, "CCSD(T)": 1581.1, "ZBL": 1898.7, "Kr–C": 1644.8, "Molière": 2198.0}, {"distance_Å": 0.7, "r²SCAN": 876.6, "LDA": 870.7, "PBE0": 876.3, "ωB97M-V": 878.0, "Hartree–Fock": 880.1, "MP2": 876.8, "CCSD(T)": 878.2, "ZBL": 1107.9, "Kr–C": 940.8, "Molière": 1286.9}, {"distance_Å": 0.8, "r²SCAN": 519.9, "LDA": 514.9, "PBE0": 519.9, "ωB97M-V": 521.3, "Hartree–Fock": 524.4, "MP2": 519.8, "CCSD(T)": 521.4, "ZBL": 672.3, "Kr–C": 559.1, "Molière": 769.7}, {"distance_Å": 0.9, "r²SCAN": 321.3, "LDA": 316.8, "PBE0": 321.4, "ωB97M-V": 322.7, "Hartree–Fock": 326.8, "MP2": 321.1, "CCSD(T)": 322.9, "ZBL": 420.9, "Kr–C": 341.6, "Molière": 467.8}, {"distance_Å": 1.0, "r²SCAN": 203.0, "LDA": 198.9, "PBE0": 203.2, "ωB97M-V": 204.3, "Hartree–Fock": 209.0, "MP2": 202.5, "CCSD(T)": 204.5, "ZBL": 270.4, "Kr–C": 213.1, "Molière": 287.9}, {"distance_Å": 1.1, "r²SCAN": 131.0, "LDA": 127.4, "PBE0": 131.2, "ωB97M-V": 132.2, "Hartree–Fock": 137.1, "MP2": 130.2, "CCSD(T)": 132.2, "ZBL": 177.8, "Kr–C": 134.9, "Molière": 179.0}, {"distance_Å": 1.2, "r²SCAN": 85.4, "LDA": 82.58, "PBE0": 85.84, "ωB97M-V": 86.81, "Hartree–Fock": 90.63, "MP2": 84.98, "CCSD(T)": 86.73, "ZBL": 119.2, "Kr–C": 86.44, "Molière": 112.2}, {"distance_Å": 1.3, "r²SCAN": 54.77, "LDA": 52.16, "PBE0": 55.14, "ωB97M-V": 55.9, "Hartree–Fock": 59.99, "MP2": 54.39, "CCSD(T)": 55.95, "ZBL": 81.48, "Kr–C": 55.89, "Molière": 70.81}, {"distance_Å": 1.4, "r²SCAN": 34.52, "LDA": 32.21, "PBE0": 34.85, "ωB97M-V": 35.51, "Hartree–Fock": 39.25, "MP2": 34.15, "CCSD(T)": 35.55, "ZBL": 56.62, "Kr–C": 36.4, "Molière": 44.96}, {"distance_Å": 1.5, "r²SCAN": 21.1, "LDA": 19.06, "PBE0": 21.4, "ωB97M-V": 21.97, "Hartree–Fock": 25.38, "MP2": 20.79, "CCSD(T)": 22.0, "ZBL": 39.95, "Kr–C": 23.85, "Molière": 28.7}, {"distance_Å": 1.6, "r²SCAN": 12.14, "LDA": 10.31, "PBE0": 12.4, "ωB97M-V": 12.89, "Hartree–Fock": 15.96, "MP2": 11.95, "CCSD(T)": 12.91, "ZBL": 28.59, "Kr–C": 15.71, "Molière": 18.4}, {"distance_Å": 1.8, "r²SCAN": 2.189, "LDA": 0.721, "PBE0": 2.391, "ωB97M-V": 2.732, "Hartree–Fock": 5.016, "MP2": 2.325, "CCSD(T)": 2.747, "ZBL": 15.17, "Kr–C": 6.896, "Molière": 7.647}, {"distance_Å": 2.0, "r²SCAN": -1.936, "LDA": -3.183, "PBE0": -1.849, "ωB97M-V": -1.618, "Hartree–Fock": -0.13, "MP2": -1.838, "CCSD(T)": -1.652, "ZBL": 8.366, "Kr–C": 3.067, "Molière": 3.218}, {"distance_Å": 2.2, "r²SCAN": -3.714, "LDA": -4.444, "PBE0": -3.481, "ωB97M-V": -3.205, "Hartree–Fock": -2.348, "MP2": -3.306, "CCSD(T)": -3.284, "ZBL": 4.754, "Kr–C": 1.378, "Molière": 1.368}], "closest_approach": {"about": "The turning point of a head-on collision with that energy in the centre-of-mass frame, by interpolating each method's energies.", "values": [{"energy_eV": 1, "distance_Å": {"r²SCAN": 1.843, "LDA": 1.79, "PBE0": 1.849, "ωB97M-V": 1.86, "Hartree–Fock": 1.939, "MP2": 1.847, "CCSD(T)": 1.86, "ZBL": 2.791, "Kr–C": 2.281, "Molière": 2.274}, "formulas'_errors_in_%_of_r²SCAN's_distance": {"ZBL": 51.5, "Kr–C": 23.8, "Molière": 23.4}, "of_the_methods_but_Hartree–Fock": {"spread_in_%_of_r²SCAN's_distance": 3.8, "against_ZBL": "all stop the atoms closer together"}}, {"energy_eV": 3, "distance_Å": {"r²SCAN": 1.775, "LDA": 1.733, "PBE0": 1.781, "ωB97M-V": 1.792, "Hartree–Fock": 1.861, "MP2": 1.779, "CCSD(T)": 1.792, "ZBL": 2.369, "Kr–C": 2.006, "Molière": 2.016}, "formulas'_errors_in_%_of_r²SCAN's_distance": {"ZBL": 33.5, "Kr–C": 13.0, "Molière": 13.6}, "of_the_methods_but_Hartree–Fock": {"spread_in_%_of_r²SCAN's_distance": 3.3, "against_ZBL": "all stop the atoms closer together"}}, {"energy_eV": 10, "distance_Å": {"r²SCAN": 1.631, "LDA": 1.604, "PBE0": 1.635, "ωB97M-V": 1.642, "Hartree–Fock": 1.69, "MP2": 1.629, "CCSD(T)": 1.643, "ZBL": 1.939, "Kr–C": 1.709, "Molière": 1.739}, "formulas'_errors_in_%_of_r²SCAN's_distance": {"ZBL": 18.9, "Kr–C": 4.8, "Molière": 6.6}, "of_the_methods_but_Hartree–Fock": {"spread_in_%_of_r²SCAN's_distance": 2.3, "against_ZBL": "all stop the atoms closer together"}}, {"energy_eV": 30, "distance_Å": {"r²SCAN": 1.429, "LDA": 1.414, "PBE0": 1.432, "ωB97M-V": 1.436, "Hartree–Fock": 1.462, "MP2": 1.427, "CCSD(T)": 1.436, "ZBL": 1.585, "Kr–C": 1.446, "Molière": 1.49}, "formulas'_errors_in_%_of_r²SCAN's_distance": {"ZBL": 10.9, "Kr–C": 1.1, "Molière": 4.2}, "of_the_methods_but_Hartree–Fock": {"spread_in_%_of_r²SCAN's_distance": 1.5, "against_ZBL": "all stop the atoms closer together"}}, {"energy_eV": 100, "distance_Å": {"r²SCAN": 1.163, "LDA": 1.156, "PBE0": 1.164, "ωB97M-V": 1.167, "Hartree–Fock": 1.176, "MP2": 1.162, "CCSD(T)": 1.166, "ZBL": 1.246, "Kr–C": 1.167, "Molière": 1.225}, "formulas'_errors_in_%_of_r²SCAN's_distance": {"ZBL": 7.1, "Kr–C": 0.3, "Molière": 5.3}, "of_the_methods_but_Hartree–Fock": {"spread_in_%_of_r²SCAN's_distance": 0.9, "against_ZBL": "all stop the atoms closer together"}}, {"energy_eV": 300, "distance_Å": {"r²SCAN": 0.915, "LDA": 0.911, "PBE0": 0.915, "ωB97M-V": 0.916, "Hartree–Fock": 0.919, "MP2": 0.915, "CCSD(T)": 0.916, "ZBL": 0.976, "Kr–C": 0.927, "Molière": 0.991}, "formulas'_errors_in_%_of_r²SCAN's_distance": {"ZBL": 6.7, "Kr–C": 1.4, "Molière": 8.4}, "of_the_methods_but_Hartree–Fock": {"spread_in_%_of_r²SCAN's_distance": 0.5, "against_ZBL": "all stop the atoms closer together"}}, {"energy_eV": 1000, "distance_Å": {"r²SCAN": 0.677, "LDA": 0.675, "PBE0": 0.676, "ωB97M-V": 0.677, "Hartree–Fock": 0.677, "MP2": 0.677, "CCSD(T)": 0.677, "ZBL": 0.72, "Kr–C": 0.689, "Molière": 0.749}, "formulas'_errors_in_%_of_r²SCAN's_distance": {"ZBL": 6.4, "Kr–C": 1.8, "Molière": 10.7}, "of_the_methods_but_Hartree–Fock": {"spread_in_%_of_r²SCAN's_distance": 0.2, "against_ZBL": "all stop the atoms closer together"}}, {"energy_eV": 3000, "distance_Å": {"r²SCAN": 0.501, "LDA": 0.5, "PBE0": 0.501, "ωB97M-V": 0.501, "Hartree–Fock": 0.501, "ZBL": 0.522, "Kr–C": 0.502, "Molière": 0.544}, "formulas'_errors_in_%_of_r²SCAN's_distance": {"ZBL": 4.2, "Kr–C": 0.2, "Molière": 8.7}, "of_the_methods_but_Hartree–Fock": {"spread_in_%_of_r²SCAN's_distance": 0.1, "against_ZBL": "all stop the atoms closer together"}}]}, "momentum_transfer_cross_section": {"about": "The classical scattering integral of 1 − cos θ over the impact area, at that energy in the centre-of-mass frame, by our own quadrature. A calculated curve counts only where it's positive, so the pair's attraction is left out. The nuclear stopping is the energy that the moving atom loses to one at rest, integrated over the impact area, and so is that area times half its loss in a head-on collision. It's for the elements' mean masses, and leaves out electronic stopping.", "values": [{"energy_eV": 100, "area_Å²": {"r²SCAN": 4.9, "LDA": 4.84, "PBE0": 4.92, "ωB97M-V": 4.94, "Hartree–Fock": 5.04, "MP2": 4.89, "CCSD(T)": 4.94, "ZBL": 5.62, "Kr–C": 4.87, "Molière": 5.29}, "formulas'_errors_in_%_of_r²SCAN's_area": {"ZBL": 14.6, "Kr–C": -0.7, "Molière": 7.9}, "nuclear_stopping": {"Br on Ta": {"energy_in_the_laboratory_eV": 144, "eV_Å²": {"r²SCAN": 300.0, "ZBL": 344.0}}, "Ta on Br": {"energy_in_the_laboratory_eV": 326, "eV_Å²": {"r²SCAN": 680.0, "ZBL": 780.0}}}}, {"energy_eV": 300, "area_Å²": {"r²SCAN": 3.12, "LDA": 3.1, "PBE0": 3.12, "ωB97M-V": 3.13, "Hartree–Fock": 3.16, "MP2": 3.12, "CCSD(T)": 3.13, "ZBL": 3.52, "Kr–C": 3.16, "Molière": 3.56}, "formulas'_errors_in_%_of_r²SCAN's_area": {"ZBL": 12.7, "Kr–C": 1.1, "Molière": 14.0}, "nuclear_stopping": {"Br on Ta": {"energy_in_the_laboratory_eV": 432, "eV_Å²": {"r²SCAN": 574.0, "ZBL": 647.0}}, "Ta on Br": {"energy_in_the_laboratory_eV": 979, "eV_Å²": {"r²SCAN": 1300.0, "ZBL": 1460.0}}}}, {"energy_eV": 1000, "area_Å²": {"r²SCAN": 1.74, "LDA": 1.74, "PBE0": 1.74, "ωB97M-V": 1.75, "Hartree–Fock": 1.75, "MP2": 1.74, "CCSD(T)": 1.75, "ZBL": 1.98, "Kr–C": 1.81, "Molière": 2.11}, "formulas'_errors_in_%_of_r²SCAN's_area": {"ZBL": 13.3, "Kr–C": 3.5, "Molière": 21.1}, "nuclear_stopping": {"Br on Ta": {"energy_in_the_laboratory_eV": 1442, "eV_Å²": {"r²SCAN": 1070.0, "ZBL": 1210.0}}, "Ta on Br": {"energy_in_the_laboratory_eV": 3265, "eV_Å²": {"r²SCAN": 2420.0, "ZBL": 2740.0}}}}, {"energy_eV": 3000, "area_Å²": {"r²SCAN": 0.975, "LDA": 0.973, "PBE0": 0.975, "ωB97M-V": 0.975, "Hartree–Fock": 0.975, "ZBL": 1.08, "Kr–C": 0.994, "Molière": 1.18}, "formulas'_errors_in_%_of_r²SCAN's_area": {"ZBL": 10.6, "Kr–C": 2.0, "Molière": 21.0}, "nuclear_stopping": {"Br on Ta": {"energy_in_the_laboratory_eV": 4325, "eV_Å²": {"r²SCAN": 1790.0, "ZBL": 1980.0}}, "Ta on Br": {"energy_in_the_laboratory_eV": 9794, "eV_Å²": {"r²SCAN": 4060.0, "ZBL": 4490.0}}}}]}, "electronic_states": {"about": "In r²SCAN. The screening is the energy as a share of the bare nuclei's repulsion. The spin is the excess of electrons with one spin over those with the other, or 2S. Where S² is well over S(S + 1), the determinant mixes several spin states, and its spin needn't be the true ground state's. Other methods' spins are given where their lowest configuration's differs. A dipole is positive if the second atom's end is. The next configuration's energy is over the lowest's, and is given only where one that was run lies within 1 eV. It has to differ in its numbers of σ, π, δ or φ electrons, or of doubly filled orbitals.", "values": [{"distance_Å": 0.35, "screening": 0.0831, "electrons": "40 σ, 44 π, 20 δ, 4 φ", "spin": 0, "S²": 0.0, "highest_filled_level_eV": -2.8, "dipole_D": 0.82, "spin_in_other_methods": {"Hartree–Fock": 2}, "next_configuration_eV": 0.75, "starts_tried": 8}, {"distance_Å": 0.4, "screening": 0.0647, "electrons": "39 σ, 45 π, 20 δ, 4 φ", "spin": 2, "S²": 2.01, "highest_filled_level_eV": -2.69, "dipole_D": 0.3, "spin_in_other_methods": {"LDA": 0, "PBE0": 0, "ωB97M-V": 0}, "next_configuration_eV": 0.06, "starts_tried": 12}, {"distance_Å": 0.45, "screening": 0.0513, "electrons": "39 σ, 45 π, 20 δ, 4 φ", "spin": 2, "S²": 2.0, "highest_filled_level_eV": -3.16, "dipole_D": 2.34, "next_configuration_eV": 0.16, "starts_tried": 13}, {"distance_Å": 0.5, "screening": 0.041, "electrons": "40 σ, 44 π, 20 δ, 4 φ", "spin": 0, "S²": 0.0, "highest_filled_level_eV": -3.25, "dipole_D": -2.41, "spin_in_other_methods": {"Hartree–Fock": 2}, "next_configuration_eV": 0.16, "starts_tried": 11}, {"distance_Å": 0.6, "screening": 0.0257, "electrons": "40 σ, 44 π, 20 δ, 4 φ", "spin": 0, "S²": 0.0, "highest_filled_level_eV": -3.88, "dipole_D": -4.15, "starts_tried": 9}, {"distance_Å": 0.7, "screening": 0.0167, "electrons": "40 σ, 44 π, 20 δ, 4 φ", "spin": 0, "S²": 0.0, "highest_filled_level_eV": -3.94, "dipole_D": -3.91, "starts_tried": 8}, {"distance_Å": 0.8, "screening": 0.0113, "electrons": "40 σ, 44 π, 20 δ, 4 φ", "spin": 0, "S²": 0.0, "highest_filled_level_eV": -4.08, "dipole_D": -3.31, "starts_tried": 8}, {"distance_Å": 0.9, "screening": 0.00786, "electrons": "40 σ, 44 π, 20 δ, 4 φ", "spin": 0, "S²": 0.0, "highest_filled_level_eV": -4.25, "dipole_D": -2.61, "starts_tried": 9}, {"distance_Å": 1.0, "screening": 0.00552, "electrons": "40 σ, 44 π, 20 δ, 4 φ", "spin": 0, "S²": 0.0, "highest_filled_level_eV": -4.41, "dipole_D": -1.94, "starts_tried": 16}, {"distance_Å": 1.1, "screening": 0.00392, "electrons": "40 σ, 44 π, 20 δ, 4 φ", "spin": 0, "S²": 0.0, "highest_filled_level_eV": -4.2, "dipole_D": -1.46, "next_configuration_eV": 0.55, "starts_tried": 17}, {"distance_Å": 1.2, "screening": 0.00279, "electrons": "41 σ, 44 π, 19 δ, 4 φ", "spin": 2, "S²": 2.01, "highest_filled_level_eV": -4.01, "dipole_D": -1.52, "spin_in_other_methods": {"Hartree–Fock": 6}, "next_configuration_eV": 0.45, "starts_tried": 22}, {"distance_Å": 1.3, "screening": 0.00194, "electrons": "42 σ, 44 π, 18 δ, 4 φ", "spin": 0, "S²": 1.01, "highest_filled_level_eV": -4.67, "dipole_D": -0.51, "spin_in_other_methods": {"LDA": 2, "PBE0": 2, "ωB97M-V": 2, "Hartree–Fock": 2, "MP2": 2, "CCSD(T)": 2}, "next_configuration_eV": 0.77, "starts_tried": 20}, {"distance_Å": 1.4, "screening": 0.00131, "electrons": "42 σ, 44 π, 18 δ, 4 φ", "spin": 0, "S²": 1.01, "highest_filled_level_eV": -4.08, "dipole_D": -0.09, "spin_in_other_methods": {"LDA": 2, "PBE0": 2, "ωB97M-V": 2, "Hartree–Fock": 2, "MP2": 2, "CCSD(T)": 2}, "next_configuration_eV": 0.75, "starts_tried": 17}, {"distance_Å": 1.5, "screening": 0.00086, "electrons": "42 σ, 44 π, 18 δ, 4 φ", "spin": 0, "S²": 1.01, "highest_filled_level_eV": -3.77, "dipole_D": 0.11, "spin_in_other_methods": {"LDA": 2, "PBE0": 2, "ωB97M-V": 2, "Hartree–Fock": 2, "MP2": 2, "CCSD(T)": 2}, "next_configuration_eV": 0.75, "starts_tried": 18}, {"distance_Å": 1.6, "screening": 0.000528, "electrons": "42 σ, 44 π, 18 δ, 4 φ", "spin": 0, "S²": 1.01, "highest_filled_level_eV": -3.64, "dipole_D": 0.18, "spin_in_other_methods": {"LDA": 2, "PBE0": 2, "ωB97M-V": 2, "Hartree–Fock": 2, "MP2": 2, "CCSD(T)": 2}, "next_configuration_eV": 0.76, "starts_tried": 17}, {"distance_Å": 1.8, "screening": 0.000107, "electrons": "42 σ, 44 π, 18 δ, 4 φ", "spin": 0, "S²": 1.01, "highest_filled_level_eV": -3.68, "dipole_D": 0.18, "spin_in_other_methods": {"LDA": 2, "PBE0": 2, "ωB97M-V": 2, "Hartree–Fock": 4, "CCSD(T)": 2}, "next_configuration_eV": 0.26, "starts_tried": 19}, {"distance_Å": 2.0, "screening": -0.000105, "electrons": "41 σ, 45 π, 18 δ, 4 φ", "spin": 4, "S²": 6.01, "highest_filled_level_eV": -3.41, "dipole_D": 0.83, "spin_in_other_methods": {"LDA": 2, "PBE0": 2, "ωB97M-V": 2, "MP2": 2, "CCSD(T)": 2}, "next_configuration_eV": 0.02, "starts_tried": 22}, {"distance_Å": 2.2, "screening": -0.000222, "electrons": "41 σ, 45 π, 18 δ, 4 φ", "spin": 4, "S²": 6.01, "highest_filled_level_eV": -3.8, "dipole_D": 1.59, "spin_in_other_methods": {"LDA": 2, "ωB97M-V": 2, "CCSD(T)": 2}, "next_configuration_eV": 0.23, "starts_tried": 21}]}, "convergence_with_the_basis": [{"distance_Å": 0.5, "r²SCAN_eV": {"double_zeta": 3042.2, "triple_zeta": 3014.3, "quadruple_zeta": 3010.2}, "triple_over_quadruple_in_%": 0.1}, {"distance_Å": 0.9, "r²SCAN_eV": {"double_zeta": 325.3, "triple_zeta": 321.3, "quadruple_zeta": 319.4}, "triple_over_quadruple_in_%": 0.6}, {"distance_Å": 1.4, "r²SCAN_eV": {"double_zeta": 34.93, "triple_zeta": 34.52, "quadruple_zeta": 34.21}, "triple_over_quadruple_in_%": 0.9}, {"distance_Å": 1.8, "r²SCAN_eV": {"double_zeta": 2.327, "triple_zeta": 2.189, "quadruple_zeta": 2.121}, "triple_over_quadruple_in_%": 3.2}], "against_VASP": {"about": "How close VASP's PAW files can come. These are other runs than those above: r²SCAN without spin and with Fermi smearing of 0.3 eV, for the pair and its atoms, so that both codes treat spin and occupations alike. The values are free energies. VASP had its PBE-made files, a cubic box of 11 Å and the stated cutoff. Its error is against PySCF with all electrons, and includes those of its frozen cores, its overlapping spheres, its cutoff and its box, and that of PySCF's basis. The box's reached 3.5% in tests with Cs, at 3 eV. VASP's error is given as a percentage only where the all-electron repulsion is over 3 eV. A null is a run that didn't converge or finish, as VASP's may not where its spheres overlap far.", "values": [{"distance_Å": 1.1, "all_electrons_eV": 130.3, "VASP_eV": {"Br and Ta at 400 eV": 79.29, "Br and Ta_pv at 400 eV": 95.22, "Br_GW and Ta_sv_GW at 900 eV": 122.8}, "error_in_%": {"Br and Ta at 400 eV": -39.1, "Br and Ta_pv at 400 eV": -26.9, "Br_GW and Ta_sv_GW at 900 eV": -5.7}}, {"distance_Å": 1.2, "all_electrons_eV": 84.87, "VASP_eV": {"Br and Ta at 400 eV": 60.0, "Br and Ta_pv at 400 eV": 67.93, "Br_GW and Ta_sv_GW at 900 eV": 82.61}, "error_in_%": {"Br and Ta at 400 eV": -29.3, "Br and Ta_pv at 400 eV": -20.0, "Br_GW and Ta_sv_GW at 900 eV": -2.7}}, {"distance_Å": 1.3, "all_electrons_eV": 54.41, "VASP_eV": {"Br and Ta at 400 eV": 44.02, "Br and Ta_pv at 400 eV": 47.41, "Br_GW and Ta_sv_GW at 900 eV": 54.09}, "error_in_%": {"Br and Ta at 400 eV": -19.1, "Br and Ta_pv at 400 eV": -12.9, "Br_GW and Ta_sv_GW at 900 eV": -0.6}}, {"distance_Å": 1.4, "all_electrons_eV": 34.17, "VASP_eV": {"Br and Ta at 400 eV": 30.69, "Br and Ta_pv at 400 eV": 31.71, "Br_GW and Ta_sv_GW at 900 eV": 34.31}, "error_in_%": {"Br and Ta at 400 eV": -10.2, "Br and Ta_pv at 400 eV": -7.2, "Br_GW and Ta_sv_GW at 900 eV": 0.4}}, {"distance_Å": 1.5, "all_electrons_eV": 20.74, "VASP_eV": {"Br and Ta at 400 eV": 19.95, "Br and Ta_pv at 400 eV": 20.09, "Br_GW and Ta_sv_GW at 900 eV": 20.89}, "error_in_%": {"Br and Ta at 400 eV": -3.8, "Br and Ta_pv at 400 eV": -3.1, "Br_GW and Ta_sv_GW at 900 eV": 0.7}}, {"distance_Å": 1.6, "all_electrons_eV": 11.76, "VASP_eV": {"Br and Ta at 400 eV": 11.73, "Br and Ta_pv at 400 eV": 11.69, "Br_GW and Ta_sv_GW at 900 eV": 11.85}, "error_in_%": {"Br and Ta at 400 eV": -0.2, "Br and Ta_pv at 400 eV": -0.6, "Br_GW and Ta_sv_GW at 900 eV": 0.8}}, {"distance_Å": 1.8, "all_electrons_eV": 1.756, "VASP_eV": {"Br and Ta at 400 eV": 1.812, "Br and Ta_pv at 400 eV": 1.816, "Br_GW and Ta_sv_GW at 900 eV": 1.779}}, {"distance_Å": 2.0, "all_electrons_eV": -2.474, "VASP_eV": {"Br and Ta at 400 eV": -2.478, "Br and Ta_pv at 400 eV": -2.455, "Br_GW and Ta_sv_GW at 900 eV": -2.478}}, {"distance_Å": 2.2, "all_electrons_eV": -3.978, "VASP_eV": {"Br and Ta at 400 eV": -3.979, "Br and Ta_pv at 400 eV": -3.968, "Br_GW and Ta_sv_GW at 900 eV": -3.984}}, {"distance_Å": 2.4, "all_electrons_eV": -4.222, "VASP_eV": {"Br and Ta at 400 eV": -4.204, "Br and Ta_pv at 400 eV": -4.209, "Br_GW and Ta_sv_GW at 900 eV": -4.222}}]}, "notes_on_the_results": {"doubts": ["At 1.8, 2, 2.2 Å a coupled-cluster amplitude is over 0.25, so one determinant describes the pair poorly, and MP2 and CCSD(T) are less sure there."]}, "run_times": ["a free atom's levels in PySCF, in r²SCAN and then Hartree–Fock, to choose its frozen core, 2 runs (1 atoms): 5 to 37 s each on 16 vCPUs (AMD EPYC).", "all-electron runs of a free atom in PySCF: a search of its configurations in r²SCAN, and then LDA, PBE0, ωB97M-V, Hartree–Fock, MP2 and CCSD(T), 2 runs (1 atoms): 47 to 388 s each on 16 vCPUs (AMD EPYC, Intel Xeon).", "all-electron runs of the pair at each distance in PySCF: a search of its configurations in r²SCAN, and then LDA, PBE0, ωB97M-V, Hartree–Fock, MP2 and CCSD(T) (2 atoms): 7,934 s on 32 vCPUs (AMD EPYC).", "a search of the pair's configurations, in all-electron Hartree–Fock in PySCF (2 atoms): 2,903 s on 32 vCPUs (AMD EPYC).", "all-electron runs of a free atom in PySCF, from each high-spin filling of its s and d orbitals: r²SCAN, LDA, PBE0, ωB97M-V, Hartree–Fock, MP2 and CCSD(T) (1 atoms): 281 s on 16 vCPUs (Intel Xeon).", "all-electron r²SCAN single points without spin in PySCF, of the pair and its atoms (2 atoms): 209 s on 16 vCPUs (AMD EPYC)."]}